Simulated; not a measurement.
{"formula": "C20H10F6", "space_group": "C2/c", "property": "refractive index and optical absorption", "method": {"name": "r²SCAN+rVV10 by independent particles, moved to HSE06's gap, without excitons, local fields, phonons or spin–orbit coupling", "program": "dft", "known_error": "In our tests on three crystals of molecules or rare-gas atoms the refractive index was 6 to 9% too high, partly because their relaxed cells are denser than the measured ones."}, "notes": ["Local fields, which are strong in a molecule or a molecular ion, would lower the index most along its bonds, and can halve the birefringence.", "The onsets rest on HSE06's gap, which is too narrow in such crystals, and leave out excitons, which lower a real edge and so take back much of that error, or reverse it. In our two tests, that gap lay 0.3 and 0.4 eV above the measured edge of absorption.", "The remaining notes are on the crystal's structure and ground state.", "In a crystal of molecules, the gap in r²SCAN+rVV10 was typically 35 to 45% narrower than by G₀W₀ in our tests."], "caution": "Some of these results are doubtful; see the notes after them.", "values": {"refractive_index_at_long_wavelengths": 1.87, "electronic_permittivity": 3.51, "refractive_index_at_589_nm": 1.99, "refractive_index_at_589_nm_by_polarisation": {"at 54° from a": 1.51, "along b": 2.04, "at 25° from c": 2.33}, "birefringence_at_long_wavelengths": 0.677, "birefringence_at_589_nm": 0.821, "abbe_number": 7.9, "onset_of_direct_absorption_at_1_per_μm_eV": 2.97, "onset_above_band_gap_eV": 0.05, "onset_of_direct_absorption_at_10_per_μm_eV": 3.01, "direct_absorption_at_589_nm_per_μm": 0, "efficiency_of_an_ideal_solar_cell_0.5_μm_thick_by_direct_absorption_percent": 2.8}, "structure": {"cell": {"a": 15.587, "b": 11.999, "c": 8.827, "beta": 118.56}, "sites": [["C", "4e", 0, 0.1027, 0.25], ["C", "4e", 0, 0.3332, 0.25], ["C", "8f", 0.039, 0.1603, 0.1612], ["C", "8f", 0.0388, 0.2758, 0.1605], ["C", "8f", 0.1373, 0.2278, 0.7865], ["C", "8f", 0.139, 0.3449, 0.7679], ["C", "8f", 0.1721, 0.1587, 0.705], ["C", "8f", 0.1756, 0.3907, 0.6686], ["C", "8f", 0.2118, 0.2026, 0.6022], ["C", "8f", 0.214, 0.3219, 0.584], ["C", "8f", 0.2477, 0.1341, 0.5174], ["H", "8f", 0.1076, 0.1933, 0.865], ["H", "8f", 0.1098, 0.3981, 0.8315], ["H", "8f", 0.1691, 0.069, 0.7163], ["H", "8f", 0.175, 0.4803, 0.6515], ["H", "8f", 0.2458, 0.0441, 0.531], ["F", "4e", 0, -0.0082, 0.25], ["F", "4e", 0, 0.4441, 0.25], ["F", "8f", 0.0772, 0.1045, 0.0773], ["F", "8f", 0.0759, 0.3312, 0.0746]], "relaxed_in": "r²SCAN+rVV10", "starting_structure": "a measured one from the Crystallography Open Database"}, "ground_state": {"method": "r²SCAN+rVV10", "program": "dft", "energy_above_hull_meV_per_atom": 294, "magnetic_order": "none"}, "notes_on_the_results": {"notes": ["Every transition is moved up by 0.59 eV, which makes the least direct gap 2.96 eV, as in HSE06. The band gap in HSE06 is 2.92 eV, and without phonons nothing is absorbed between the two.", "The transition across r²SCAN+rVV10's least direct gap, at Γ, is weak: its Kane energy 2|p|²/m is 0.09 eV, as a mean over polarisations. The first transition at that point whose mean Kane energy is 1 eV or more lies 1.17 eV higher. But absorption is strong just above that gap, so the transition across the least direct gap doesn't describe the edge.", "Some polarisation reaches 1 per μm at 2.96 eV, but from 3.30 to 3.83 eV none does, and only at 4.14 eV do they all. The first polarisation lies at 3° from c and the last at 56° from a, 65° apart. In between, the strongest absorption falls back to 0.00 per μm, at 3.40 eV.", "Up to 10 eV, the mean ε₂, smoothed by 0.1 eV, has 7 peaks, of which the lowest in energy and the most prominent are 2.4 at 3.1 eV, 9.4 at 4.4 eV, 7.2 at 5.8 eV and 2.0 at 8.2 eV.", "Sunlight (AM1.5G) offers 2.3 mA/cm² above the band gap of 2.92 eV, of which a film 500 nm thick on a mirror, with no reflection at its front, absorbs 1.2. With only the radiative loss of a perfect absorber with that gap, a film's efficiency would be 2.8%.", "A weaker band lies below the main absorption, and the onset at 1 per μm may be either's.", "The remaining notes are on the crystal's structure and ground state.", "Its volume ends 6% smaller than in the measured structure from which it began. The calculation leaves out thermal and zero-point expansion."]}, "run_times": {"this_property": ["HSE06 single point with band energies (72 atoms, 18 k-points, bands at 4 k-points): 53 s on 32 vCPUs (Intel Xeon).", "r²SCAN+rVV10 single point with independent-particle optics (72 atoms, 24 k-points, 12-point k-mesh for the optics, 307 bands, k·p interpolation between the k-points): 66 s on 16 vCPUs (Intel Xeon).", "r²SCAN+rVV10 single point with independent-particle optics (72 atoms, 24 k-points, 1 k-point for the optics, 93 empty bands): 30 s on 16 vCPUs (Intel Xeon).", "Together these used 54 vCPU-minutes."]}}